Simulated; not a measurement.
{"formula": "SnTe", "space_group": "Fm-3m", "property": "relaxed structure and ground state", "method": {"name": "r²SCAN+D4", "program": "dft", "in_general": "The crystal is relaxed with density functional theory in a plane-wave PAW code, using r²SCAN+D4, with spin. That is r²SCAN, a meta-GGA functional, with the D4 correction for dispersion forces. DFT starts from a learned potential's guess (PET-MAD or PET-OMat) where that lies near the starting structure, and from the starting structure too where the guess goes far. A few collinear magnetic orders are tried wherever a moment survives, and the relaxation keeps the starting symmetry unless such an order lowers it. All this is at 0 K, for perfectly ordered crystals, without zero-point energy, spin–orbit coupling or a Hubbard U. D4 adds an attraction between pairs of atoms, whose strength goes by their elements, their numbers of neighbours and their estimated charges, and a term for triples. For many elements the pairs' strength can change abruptly with the number of neighbours, which put steps of up to 40 meV per atom in the energies of their measured crystals as we scaled the cells. Such steps turned up with Be, Na, Mg, K, Ca, Cr, Mn, Fe, Co, Ni, Rb, Sr, Tc, Ru, Pd, In, Sn, Cs, Ba, Eu, Re, Os, Tl and Pb, though seldom with some of them. Smaller ones, of up to about 7 meV per atom, also turned up with some of the other elements, most often Mo and W.", "caveats": ["Spin–orbit coupling, which is left out, may narrow or close this gap. In our tests on 257 tellurides, pooled over methods from PBE and r²SCAN to hybrids and G₀W₀, it took 0.2 eV off the gap in the median, and up to 0.6."]}, "notes": ["The dispersion term of r²SCAN+D4 can change abruptly with an atom's number of neighbours. As we scaled measured crystals' cells, this put steps of up to 7 meV per atom in the energies of some with Sn. We didn't check this crystal or its elements' references for such a step. One could make its cell and energy wrong."], "values": {"volume_Å3_per_atom": 31.85, "density_g_per_cm3": 6.42, "formation_energy_eV_per_atom": -0.273, "band_gap_eV": 0.09, "least_direct_gap_eV": 0.09, "magnetic_order": "none"}, "structure": {"cell": {"a": 6.339}, "sites": [["Sn", "4a", 0, 0, 0], ["Te", "4b", 0.5, 0.5, 0.5]], "relaxed_in": "r²SCAN+D4", "starting_structure": "a measured one from the Crystallography Open Database", "before_relaxation": {"space_group": "Fm-3m", "cell": {"a": 6.32}, "sites": [["Sn", "4a", 0, 0, 0], ["Te", "4b", 0.5, 0.5, 0.5]]}}, "measured": ["Measured at an unlisted temperature: a = 6.320 Å (Russian Journal of Inorganic Chemistry 31, 729, 1986; COD 4031692). The relaxed volume is 0.9% larger."], "notes_on_the_results": {"notes": ["Relaxed SnTe: space group Fm-3m, 2 atoms in the primitive cell, 31.85 Å³ per atom, 6.42 g/cm³", "Neighbours: Sn has 6 Te at 3.17 Å [SnTe₆ octahedron]. Te has 6 Sn at 3.17 Å.", "Formation energy: −0.273 eV per atom, from grey Sn (space group Fd-3m) and trigonal Te (space group P3_121).", "Magnetism: no moments survive from a start with parallel spins.", "Band gap (r²SCAN+D4): 0.09 eV, direct, at L. Spin–orbit coupling, which is left out, may narrow or close this gap. In our tests on 257 tellurides, pooled over methods from PBE and r²SCAN to hybrids and G₀W₀, it took 0.2 eV off the gap in the median, and up to 0.6."]}, "run_times": {"this_calculation": ["r²SCAN+D4 single point, 2 runs (2 atoms): 2 s (9×9×9 k-mesh) and 3 s (5×5×5 k-mesh, spin-polarised) on 4 vCPUs (Intel Xeon).", "r²SCAN+D4 relaxation (2 atoms, 7×7×7 k-mesh, 4 steps): 23 s on 4 vCPUs (Intel Xeon).", "r²SCAN+D4 single point with band energies, 3 runs (2 atoms, 7×7×7 k-mesh): from 2 s (bands at 73 k-points) to 7 s (bands at 15 k-points) on 4 vCPUs (Intel Xeon), summing to 11 s.", "Together these used 2.6 vCPU-minutes."]}}